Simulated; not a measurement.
{"formula": "Ca4Se3S", "space_group": "P4/mmm", "property": "orbital make-up of the electronic states", "method": {"name": "r²SCAN+rVV10, with Löwdin's projections of the states", "program": "our DFT code", "known_error": "In our tests on 61 crystals, our DFT code and VASP agreed within 0.05 eV on a centre and 1 point on a share nine times in ten, but another choice of orbitals often changes a share by 10 to 60% of itself, and typically moves a centre by 0.1 eV, or by 0.3 for an early metal's d and 0.7 for a metal's p."}, "notes": ["Our DFT code projects the states on free atoms' orbitals, made orthogonal by Löwdin's method, and our own script averages over energy, so counts and shares are approximate.", "A shell's centre is the mean energy of the middle 80% of its filled states, over all its element's atoms, and its marks are the means around their 10% and 90% points. Its count includes its share of the bonds, so a formally empty shell has one too.", "Energies are from the valence-band top, and states are counted down to −17 eV. A shell may have gaps between its marks, so its centre is a mean and needn't be a level. Weight in a distant band can pull a mark far out, and the centre too.", "The shares of the highest filled and the lowest empty state are means over any states that are degenerate with them. Those within 0.3 eV can differ, since a flatter band nearby can outweigh that state.", "The rest of the states lies in shells that aren't named, such as most elements' outer s, or in no orbital, as between the atoms. Most metals' empty p shells aren't projected on, so their neighbours' counts and shares take in part of that weight.", "The empty d shell of Ca is projected on for the shares, and not for the counts.", "The d shell of Ca is wide enough to take in part of the neighbours' states, so its weight in the filled states can be too high.", "These states are calculated without spin–orbit coupling, which would split Se 4p.", "The remaining notes are on the crystal's structure and ground state.", "The gap in r²SCAN+rVV10 is typically 20 to 30% too narrow, by our tests."], "values": {"filled_shells": {"Se 4p": {"electrons_per_atom": 5.4, "centre_eV": -1.53, "lower_mark_eV": -2.7, "upper_mark_eV": -0.7}, "S 3p": {"electrons_per_atom": 5.4, "centre_eV": -1.67, "lower_mark_eV": -2.7, "upper_mark_eV": -0.9}}, "shares_within_0.3_eV_of_the_valence_band_top_percent": {"Se 4p": 83, "S 3p": 11, "Ca 3d": 5, "the rest": 1}, "shares_within_0.3_eV_of_the_conduction_band_bottom_percent": {"Ca 3d": 92, "Se 4p": 1, "the rest": 6}, "shares_of_the_highest_filled_state_percent": {"Se 4p": 88, "S 3p": 10, "the rest": 1}, "shares_of_the_lowest_empty_state_percent": {"Ca 3d": 94, "the rest": 6}}, "structure": {"cell": {"a": 4.139, "c": 11.698}, "sites": [["Ca", "1a", 0, 0, 0], ["Ca", "1b", 0, 0, 0.5], ["Ca", "2h", 0.5, 0.5, 0.2556], ["Se", "1c", 0.5, 0.5, 0], ["Se", "2g", 0, 0, 0.2518], ["S", "1d", 0.5, 0.5, 0.5]], "relaxed_in": "r²SCAN+rVV10", "starting_structure": "a calculated one from the Open Quantum Materials Database"}, "ground_state": {"method": "r²SCAN+rVV10", "program": "our DFT code", "energy_above_hull_meV_per_atom": 9, "magnetic_order": "none"}, "run_times": {"this_property": ["Our DFT code, r²SCAN+rVV10 single point with density of states, 2 runs (8 atoms, 108 k-points, 980-point k-mesh for the density of states): 11 to 14 s each on 16 vCPUs (AMD EPYC).", "Of these, the runs added for the analysis of the shells (methods run: r²SCAN+rVV10) used 2.9 vCPU-minutes.", "Of these, the runs added for the analysis of the band edges (methods run: r²SCAN+rVV10) used 3.7 vCPU-minutes.", "A calculation may also rest on runs that weren't added for it."]}}